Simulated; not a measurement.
{"formula": "ScHf2Rh2", "space_group": "Cmcm", "property": "electric field gradients and quadrupole couplings", "method": {"name": "r²SCAN", "program": "dft", "known_error": "In our tests on 74 crystals, 83 quadrupole couplings of various elements lay typically 10% from the measured ones, and within 25% four times in five, though small ones can be far off."}, "notes": ["The gradients are for atoms at rest. Vzz is the tensor's principal value of largest size. A coupling is the size of eQVzz/h, for the isotope's tabulated quadrupole moment Q (Stone, IAEA, INDC(NDS)-0833, 2021). A site's number counts its element's sites in the structure's order.", "Spin–orbit coupling is left out, which can move the gradients at and beside Hf. In our tests it moved some heavy elements' by next to nothing, and Bi's in Bi₂Se₃ by over half."], "caution": "Some of these results are doubtful; see the notes after them.", "values": {"sites": {"Sc": {"Vzz_1e21_V_per_m2": 1.08, "asymmetry": 0.86, "Vzz_axis": "along a", "isotope": "45Sc", "quadrupole_coupling_size_MHz": 5.75, "highest_NQR_line_MHz": 1.13}, "Hf1": {"Vzz_1e21_V_per_m2": 20.0, "asymmetry": 0.66, "isotope": "177Hf", "quadrupole_coupling_size_MHz": 1633, "highest_NQR_line_MHz": 334}, "Hf2": {"Vzz_1e21_V_per_m2": 4.3, "asymmetry": 0.94, "isotope": "177Hf", "quadrupole_coupling_size_MHz": 350, "highest_NQR_line_MHz": 67.9}, "Rh1": {"Vzz_1e21_V_per_m2": -2.27, "asymmetry": 0.29}, "Rh2": {"Vzz_1e21_V_per_m2": -2.71, "asymmetry": 0.81}}}, "structure": {"cell": {"a": 3.323, "b": 23.248, "c": 4.67}, "sites": [["Sc", "4c", 0, 0.1447, 0.25], ["Hf", "4c", 0, 0.762, 0.25], ["Hf", "4c", 0, 0.9511, 0.25], ["Rh", "4c", 0, 0.3577, 0.25], ["Rh", "4c", 0, 0.5455, 0.25]], "relaxed_in": "r²SCAN", "starting_structure": "a calculated one from the Alexandria database"}, "ground_state": {"method": "r²SCAN", "program": "dft", "energy_above_hull_meV_per_atom": 57, "magnetic_order": "none"}, "notes_on_the_results": {"notes": ["At Hf1, Hf2, Rh1 and Rh2, a coarser mesh of k-points may change the gradient by up to a quarter, or by 0.04 × 10²¹ V/m² where it is small.", "Where the asymmetry is near 1, Vzz's sign and axis say little."]}, "run_times": {"this_property": ["r²SCAN single point with electric field gradients, 2 runs (10 atoms): 20 s (1,120 k-points) and 39 s (2,250 k-points) on 16 vCPUs (AMD EPYC)."]}}